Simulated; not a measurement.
{"formula": "BaNi3FeO8", "space_group": "C2/m", "property": "band gap", "method": {"name": "HSE06, without phonons or spin–orbit coupling", "program": "dft", "known_error": "In our tests on 44 magnetic insulators of 3d metals, HSE06 missed the measured gap, mostly an edge of absorption, by 0.7 eV on average, and was usually too wide."}, "notes": ["Whether the gap is direct is judged in the zone of the magnetic cell, which is twice as large as the crystal's primitive cell and folds its bands.", "The remaining notes are on the crystal's structure and ground state.", "r²SCAN+U can choose the wrong magnetic order, or give one to a crystal that really has none.", "With a U, an order of the d orbitals can distort a crystal far more than it really does."], "values": {"band_gap_eV": 2.06, "gap_type": "indirect", "least_direct_gap_eV": 2.31, "sizes_of_the_largest_moments_within_atomic_spheres_μB": {"Fe": 4.03, "Ni": 0.88, "O": 0.13}}, "structure": {"cell": {"a": 10.076, "b": 5.657, "c": 7.162, "beta": 118.02}, "sites": [["Ba", "2a", 0, 0, 0], ["Ni", "2c", 0, 0, 0.5], ["Ni", "4f", 0.25, 0.25, 0.5], ["Fe", "2d", 0, 0.5, 0.5], ["O", "4i", 0.2361, 0, 0.6626], ["O", "4i", 0.272, 0, 0.3433], ["O", "8j", 0.0395, 0.2377, 0.3478]], "relaxed_in": "r²SCAN+U (U = 2.4 eV on Ni and 2.5 eV on Fe)", "starting_structure": "a calculated one, made by putting other elements into a structure from the Materials Project or the Crystallography Open Database and relaxing it with the learned potential PET-OMat"}, "ground_state": {"method": "r²SCAN+U", "program": "dft", "energy_above_hull_meV_per_atom": 59, "band_gap_eV": 0.8, "magnetic_order": "antiferromagnetic"}, "notes_on_the_results": {"notes": ["The remaining notes are on the crystal's structure and ground state.", "The crystal's relaxation began in space group R-3m with 13 atoms in the primitive cell, and didn't keep that symmetry."]}, "run_times": {"this_property": ["HSE06 single point with band energies (26 atoms, 24 k-points, bands at 4 k-points, spin-polarised): 2.1 min on 16 vCPUs (AMD EPYC)."]}}